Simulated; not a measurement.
{"property": "hyperfine couplings of a paramagnetic defect, as ESR and ENDOR would see them", "host": "hafnon, HfSiO₄", "formula": "HfSiO4", "defect": "Mn on a site of Hf", "symbol": "Mn_Hf", "charge": -2, "spin_S": "5/2", "method": "Every coupling is calculated by DFT, and not measured, in the plane-wave PAW program VASP 6.6.1 (a patched build), with the tensors as in Szász, Hornos, Marsman and Gali (Phys. Rev. B 88, 075202). Each is under its method's name: the screened hybrid HSE06; DD-PBE0, an unscreened hybrid with a share of 1/ε∞ = 0.269 of exact exchange (with ε∞ from r²SCAN in our DFT code); the meta-GGA r²SCAN; or the GGA PBEsol. With less exact exchange a trapped carrier tends to spread further. The cell has 180 sites, on r²SCAN's lattice from our DFT code, with the Γ point alone, a cutoff of 400 eV and the PAW files Hf_sv, Mn_pv, O and Si_GW. The starting structure and the spin came from an earlier search over sites, shapes and spins, in r²SCAN and HSE06 in our DFT code. HSE06 relaxed it at that spin, aiming at forces under 0.05 eV/Å. Each method was then made self-consistent at that one structure and spin, from HSE06's orbitals. The contact term includes VASP's perturbative term for the core's polarisation at Mn and O, which VASP finds with a GGA's potential in every method. It leaves out the frozen core's polarisation at Si. No zero-field splitting is given, since this method can't give one for spins on heavier atoms or on separate anions. The calculation is scalar-relativistic, with no spin–orbit coupling, and so has no g shift and no orbital term. It has no vibrations either. Nuclear spins, moments and abundances are from EasySpin's table, after Stone (IAEA INDC(NDS)-0658 and 0650).", "lab_check": "For transition-metal guests' own nuclei, the method missed its check against 28 measured couplings: HSE06's median error in a coupling's size was 39%, with 8 within 30%. DD-PBE0's was 39%, r²SCAN's 51% and PBEsol's 48%. Even the 16 d³ and d⁵ ions of V to Fe, which have little orbital moment, were all too small in size in HSE06, by 30 to 57%. The 5 d⁷ and d⁸ ions of Co, Ni and Cu, whose orbital term is left out, were all too large, by 15 to 216%. For nuclei other than transition-metal guests' own, the method passed its check against 73 measured couplings of 45 centres: HSE06's median error in a coupling's size was 7%, with 65 within 30%. DD-PBE0's was 7%, r²SCAN's 10% and PBEsol's 19%. HSE06's median error in 16 measured quadrupole couplings' sizes was 8%, and 58 of 71 centres had the point group of their source's model. Signs weren't checked, and many of the measured values were read from abstracts or from others' tables. Another 8 measured centres have no finished calculation.", "known_error": "In tests in HSE06 on a few centres, the largest coupling of the atom with the most spin changed by up to 7% in a cell twice as large (5 centres, in SiC, AlN, Si₃N₄ and HfO₂), by up to 3% with a higher cutoff and finer grids (9 centres), and by under 1% when relaxed further (10). In the first two of those tests, weaker couplings changed by up to 11% and 6%. All of those were at the Γ point. For five more centres in smaller cells of InGaZnO₄, In₂O₃ and ZnO, three of them at a mean-value point, the higher cutoff and finer grids changed none by over 4%. In narrower gaps the spin reaches further, and the errors are larger: for Se⁺ in Si, in PBEsol, 512 sites on a mesh changed the nearest Si's coupling by about 20%, and a weaker one by over a factor of two. Each PAW file was tested on a few small radicals or free ions, against all-electron X2C in PySCF in the same functional, with the coupling's operator by our own code. Each isotope below has VASP's error in a for the worst test with s-like spin, and for the worst with pure p or d spin, whose a comes from polarisation alone, where there was such a test. Those errors are percentages of the all-electron HSE06 value, and a positive one lies on the side away from zero. With p or d spin, much of r²SCAN's and PBEsol's difference from HSE06 in a is this error in the core's treatment, so b and the atoms' spins compare the functionals more fairly. The field gradients weren't tested in that way. Quadrupole couplings of B, Zn, Ga, Ge and In may be somewhat off. Searching 47 defects again, with three times the random moves, found a state that was over 0.1 eV lower at 5 of their 154 stable charges (3%), all in oxides.", "definitions": "Couplings are for H = S·A·I, with the state's whole spin S, and include the sign of the isotope's magnetic moment. The isotropic part a is the contact term. The axial part b is half of the dipolar principal value of largest size, so an axial tensor has a + 2b along its axis and a − b across it. At g = 2, 28.0 MHz splits a line by 1 mT. Vzz is the electric field gradient's principal value of largest size, and η is |Vxx − Vyy|/|Vzz|. In the methods other than HSE06, b and Vzz are from the principal values whose axes lie nearest to HSE06's. An atom's spin is the net spin, in electrons, of all the space that is nearer to it than to any other atom, so a vacancy's is shared among its neighbours. The parts by angular momentum are those within its PAW sphere, which misses much of a diffuse orbital and can take in some of a neighbour's. Places are in Å from the defect's middle. They and the axes are in the Cartesian frame of the primitive cell below. A small v is a vacancy.", "notes": ["Spin lies in the d shell of Mn. Except in high-spin d⁵ and octahedral d³, the missing orbital term can change its couplings by up to a factor of three, or even their sign."], "structure_in_HSE06": {"in_words": "One Mn lies on an 8-fold site of Hf, with 8 O at 2.17 to 2.42 Å.", "atoms_as_element_x_y_z_spin": ["Mn 0.00 0.00 0.00 4.69", "O 2.14 0.00 0.38 0.04", "O 0.00 2.14 -0.38 0.04", "O -2.14 0.00 0.37 0.04", "O 0.00 -2.14 -0.38 0.04", "O 0.00 1.29 2.05 0.03", "O 1.29 0.00 -2.05 0.03", "O 0.00 -1.29 2.05 0.03", "O -1.29 0.00 -2.05 0.03"]}, "spin_on_all_atoms_by_element": {"HSE06": {"Hf": 0.01, "Mn": 4.69, "O": 0.28, "Si": 0.02}, "DD-PBE0": {"Hf": 0.01, "Mn": 4.7, "O": 0.28, "Si": 0.02}, "r²SCAN": {"Hf": 0.01, "Mn": 4.66, "O": 0.31, "Si": 0.02}, "PBEsol": {"Hf": 0.02, "Mn": 4.59, "O": 0.37, "Si": 0.03}}, "isotopes": {"⁵⁵Mn": {"I": "5/2", "γ/2π_MHz/T": 10.529, "Q_barn": 0.33, "natural_abundance_percent": 100.0, "tests_on_radicals": {"with pure d spin": {"all_electron_a_in_HSE06_MHz": -291, "VASP's_error_percent": {"HSE06": -9, "r²SCAN": 13, "PBEsol": 0}}}}, "¹⁷O": {"I": "5/2", "γ/2π_MHz/T": -5.774, "Q_barn": -0.0256, "natural_abundance_percent": 0.038, "tests_on_radicals": {"with s-like spin": {"all_electron_a_in_HSE06_MHz": -275, "VASP's_error_percent": {"HSE06": 3, "r²SCAN": 15, "PBEsol": 6}}, "with pure p spin": {"all_electron_a_in_HSE06_MHz": -58.8, "VASP's_error_percent": {"HSE06": 5, "r²SCAN": 69, "PBEsol": 19}}, "VASP's_error_in_b_in_HSE06_percent": 2}}, "²⁹Si": {"I": "1/2", "γ/2π_MHz/T": -8.465, "natural_abundance_percent": 4.6832, "tests_on_radicals": {"with s-like spin": {"all_electron_a_in_HSE06_MHz": -416, "VASP's_error_percent": {"HSE06": 1, "r²SCAN": -5, "PBEsol": 2}}, "with pure p spin": {"all_electron_a_in_HSE06_MHz": -145, "VASP's_error_percent": {"HSE06": 3, "r²SCAN": -15, "PBEsol": 8}}, "VASP's_error_in_b_in_HSE06_percent": -1}}}, "about_the_shells": "No symmetry was imposed on the runs. The approximate point group has those of the crystal's operations that keep the nearby atoms within 0.07 Å (0.2 Å in a flexible network, if its bonds match), and the main spins and their couplings within 15%, in HSE06 or on a mesh if one was run. Spins and tensors are averaged over it, since the supercell and its k-point often have less symmetry than the defect. Where they split like nuclei by more than that, the group found is too low. A shell is the nuclei of one element that lie about as far from the defect's middle and whose principal values match within about 5% of the largest, by symmetry or by chance. Its values are their mean, and its place, neighbours and axis are those of one of them. Only the defect's own atoms, those with the most spin and the most strongly coupled are given, and none that lies nearly as close to the defect's image in the next cell. The values are for one frozen structure, whose spin can be gathered on fewer atoms than ESR finds. A real centre that hops or tunnels between like distortions shows their average, and one on another of the host's sites may differ.", "approximate_point_group": "D2d", "shells": [{"nucleus": "⁵⁵Mn", "count": 1, "role": "the defect's own and the one with the most spin in HSE06", "place_Å": "0.00 0.00 0.00", "neighbours": "8 O at 2.17 to 2.42 Å", "spin_on_each_atom": {"HSE06": 4.693, "DD-PBE0": 4.697, "r²SCAN": 4.66, "PBEsol": 4.587}, "spin_in_its_sphere_in_HSE06": {"s": 0.017, "p": 0.016, "d": 4.595}, "isotropic_a_MHz": {"HSE06": -175, "DD-PBE0": -177, "r²SCAN": -150, "PBEsol": -148}, "core's_part_of_a_in_HSE06_MHz": -243, "axial_b_MHz": {"HSE06": -1.37, "DD-PBE0": -1.41, "r²SCAN": -1.35, "PBEsol": -1.14}, "principal_values_in_HSE06_MHz": [-178, -174, -174], "axis_of_b_in_HSE06": "0.00 0.00 1.00", "quadrupole_coupling_eQVzz/h_MHz": {"HSE06": 32.3, "DD-PBE0": 32.3, "r²SCAN": 33.1, "PBEsol": 28.8}, "η_in_HSE06": 0.0}, {"nucleus": "¹⁷O", "count": 4, "place_Å": "2.14 0.00 0.37", "from_the_nearest_atom_with_the_most_spin_Å": 2.17, "neighbours": "1 Si at 1.60 Å, 1 Hf at 2.15 Å and 1 Mn at 2.17 Å", "spin_on_each_atom": {"HSE06": 0.038, "DD-PBE0": 0.038, "r²SCAN": 0.041, "PBEsol": 0.048}, "spin_in_its_sphere_in_HSE06": {"s": 0.004, "p": 0.013}, "isotropic_a_MHz": {"HSE06": -8.44, "DD-PBE0": -8.36, "r²SCAN": -9.8, "PBEsol": -9.48}, "core's_part_of_a_in_HSE06_MHz": 0.36, "axial_b_MHz": {"HSE06": -1.11, "DD-PBE0": -1.11, "r²SCAN": -1.15, "PBEsol": -1.14}, "principal_values_in_HSE06_MHz": [-10.7, -7.48, -7.17], "axis_of_b_in_HSE06": "0.99 0.00 0.15", "quadrupole_coupling_eQVzz/h_MHz": {"HSE06": -2.71, "DD-PBE0": -2.72, "r²SCAN": -2.55, "PBEsol": -2.46}, "η_in_HSE06": 0.78}, {"nucleus": "¹⁷O", "count": 4, "place_Å": "0.00 1.29 2.05", "from_the_nearest_atom_with_the_most_spin_Å": 2.42, "neighbours": "1 Si at 1.60 Å, 1 Hf at 2.03 Å and 1 Mn at 2.42 Å", "spin_on_each_atom": {"HSE06": 0.028, "DD-PBE0": 0.028, "r²SCAN": 0.03, "PBEsol": 0.036}, "spin_in_its_sphere_in_HSE06": {"s": 0.003, "p": 0.014}, "isotropic_a_MHz": {"HSE06": -4.63, "DD-PBE0": -4.6, "r²SCAN": -5.47, "PBEsol": -5.29}, "core's_part_of_a_in_HSE06_MHz": 0.45, "axial_b_MHz": {"HSE06": -1.14, "DD-PBE0": -1.14, "r²SCAN": -1.22, "PBEsol": -1.25}, "principal_values_in_HSE06_MHz": [-6.91, -3.59, -3.38], "axis_of_b_in_HSE06": "0.00 0.53 0.85", "quadrupole_coupling_eQVzz/h_MHz": {"HSE06": -3.53, "DD-PBE0": -3.53, "r²SCAN": -3.29, "PBEsol": -3.12}, "η_in_HSE06": 0.01}, {"nucleus": "²⁹Si", "count": 4, "place_Å": "3.29 0.00 1.48", "from_the_nearest_atom_with_the_most_spin_Å": 3.61, "neighbours": "4 O at 1.60 to 1.64 Å", "spin_on_each_atom": {"HSE06": 0.004, "DD-PBE0": 0.004, "r²SCAN": 0.004, "PBEsol": 0.005}, "spin_in_its_sphere_in_HSE06": {"s": 0.001, "p": 0.002, "d": 0.001}, "isotropic_a_MHz": {"HSE06": -2.22, "DD-PBE0": -2.18, "r²SCAN": -2.57, "PBEsol": -3.07}, "axial_b_MHz": {"HSE06": -0.4, "DD-PBE0": -0.4, "r²SCAN": -0.4, "PBEsol": -0.41}, "principal_values_in_HSE06_MHz": [-3.03, -1.84, -1.8], "axis_of_b_in_HSE06": "0.84 0.00 0.54"}, {"nucleus": "²⁹Si", "count": 2, "place_Å": "0.00 0.00 -3.00", "from_the_nearest_atom_with_the_most_spin_Å": 3.0, "neighbours": "4 O at 1.60 to 1.64 Å", "spin_on_each_atom": {"HSE06": 0.0, "DD-PBE0": 0.0, "r²SCAN": 0.001, "PBEsol": 0.001}, "isotropic_a_MHz": {"HSE06": 0.15, "DD-PBE0": 0.15, "r²SCAN": 0.22, "PBEsol": 0.23}, "axial_b_MHz": {"HSE06": -0.54, "DD-PBE0": -0.55, "r²SCAN": -0.54, "PBEsol": -0.53}, "principal_values_in_HSE06_MHz": [-0.93, 0.78, 0.62], "axis_of_b_in_HSE06": "0.00 0.00 1.00"}, {"nucleus": "¹⁷O", "count": 4, "place_Å": "4.55 0.00 0.45", "from_the_nearest_atom_with_the_most_spin_Å": 4.57, "neighbours": "1 Si at 1.63 Å and 2 Hf at 2.07 to 2.33 Å", "spin_on_each_atom": {"HSE06": 0.002, "DD-PBE0": 0.002, "r²SCAN": 0.002, "PBEsol": 0.003}, "spin_in_its_sphere_in_HSE06": {"p": 0.001}, "isotropic_a_MHz": {"HSE06": -0.39, "DD-PBE0": -0.38, "r²SCAN": -0.52, "PBEsol": -0.6}, "core's_part_of_a_in_HSE06_MHz": 0.02, "axial_b_MHz": {"HSE06": -0.14, "DD-PBE0": -0.14, "r²SCAN": -0.14, "PBEsol": -0.15}, "principal_values_in_HSE06_MHz": [-0.66, -0.26, -0.25], "axis_of_b_in_HSE06": "1.00 0.00 0.04", "quadrupole_coupling_eQVzz/h_MHz": {"HSE06": -2.85, "DD-PBE0": -2.86, "r²SCAN": -2.67, "PBEsol": -2.56}, "η_in_HSE06": 0.68}], "agreement_between_methods": {"about": "Each is against HSE06. The overlap is 1 − Σ|s − s′|/Σ(|s| + |s′|) over all atoms, and is 1 where their spins are the same. The counts and the mean are over the shells above that have a principal value of 5 MHz or more in HSE06, and the mean is of the changes' sizes, in the principal value whose axis lies nearest to that of HSE06's largest. DD-PBE0 has nearly HSE06's share of exact exchange in this host, so their agreement is little test.", "DD-PBE0": {"overlap_of_the_atoms'_spins": 1.0, "shells_with_the_same_sign_of_a": "3 of 3", "same_strongest_shell": true, "mean_change_in_the_largest_principal_value_percent": 1}, "r²SCAN": {"overlap_of_the_atoms'_spins": 0.99, "shells_with_the_same_sign_of_a": "3 of 3", "same_strongest_shell": true, "mean_change_in_the_largest_principal_value_percent": 14}, "PBEsol": {"overlap_of_the_atoms'_spins": 0.98, "shells_with_the_same_sign_of_a": "3 of 3", "same_strongest_shell": true, "mean_change_in_the_largest_principal_value_percent": 13}}, "host_crystal": {"space_group": "I4_1/amd", "primitive_cell_Å": ["3.2906 3.2906 2.9854", "-3.2906 -3.2906 2.9854", "3.2906 -3.2906 -2.9854"], "supercell_matrix": [[3, 1, 1], [-1, 0, 2], [-2, -3, -2]], "nearest_image_Å": 13.7}, "run_times": ["a rough start in PBEsol or PBEsol+U, an HSE06 relaxation, and the couplings in HSE06 and then in the three other methods, in VASP (180 atoms): 14,950 s on 16 vCPUs (Intel Xeon)."]}